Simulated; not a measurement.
{"formula": "Sr2Ca2BiSbO", "space_group": "I4mm", "property": "band gap under pressure", "method": {"name": "r²SCAN+rVV10, from cells of slightly less and more volume with the shape and atoms relaxed, at 0 K", "program": "dft", "known_error": "In our tests of r²SCAN on nine mostly stiff crystals without moments, the gap's dE/d ln V was on average 1.0 eV from the measured one and its dE/dP 7 meV per GPa, though a soft crystal's error per GPa can be many times that."}, "notes": ["The slopes leave out spin–orbit coupling, which can change them.", "The remaining notes are on the crystal's structure and ground state.", "Without spin–orbit coupling, the gap in r²SCAN+rVV10 of a compound of Pb, Bi or Po can be far wider than the real one, as it is in PbTe and Bi₂Te₃.", "With spin–orbit coupling a gap in r²SCAN+rVV10 is usually too narrow, so it needn't be nearer the real one than the gap without."], "structure": {"cell": {"a": 4.792, "c": 16.982}, "sites": [["Sr", "2a", 0, 0, 0], ["Sr", "2a", 0, 0, 0.3298], ["Ca", "4b", 0, 0.5, 0.1621], ["Bi", "2a", 0, 0, 0.798], ["Sb", "2a", 0, 0, 0.5299], ["O", "2a", 0, 0, 0.1606]], "relaxed_in": "r²SCAN+rVV10", "starting_structure": "a calculated one from the Open Quantum Materials Database"}, "values": {"gap_slope_with_pressure_meV_per_GPa": -38.1, "gap_slope_with_log_volume_eV": 1.86, "least_direct_gap_slope_with_log_volume_eV": 1.89, "hydrostatic_bulk_modulus_GPa": 48.7}, "ground_state": {"method": "r²SCAN+rVV10", "program": "dft", "energy_above_hull_meV_per_atom": 1, "band_gap_eV": 1.12, "band_gap_with_spin_orbit_eV": 0.7, "magnetic_order": "none"}, "notes_on_the_results": {"notes": ["With 2% less and more volume (steps of 0.02 in ln V), and the shape and atoms relaxed, the pressure changes by +1.02 and −0.93 GPa, which is a bulk modulus of 48.7 GPa. Each 1% of volume changes a by 0.30% and c by 0.39%.", "The r²SCAN+rVV10 gap changes by −38 meV when squeezed and by +36 meV when stretched, so dE/d ln V is 1.86 eV and dE/dP is −38.1 meV per GPa.", "The least direct gap changes by −39 meV when squeezed and by +37 meV when stretched, so its dE/d ln V is 1.89 eV and its dE/dP is −38.7 meV per GPa."]}, "run_times": {"this_property": ["r²SCAN+rVV10 relaxation in a fixed cell, 5 runs (7 atoms, 243 k-points): from 10 s (3 steps) to 17 s (5 steps) on 16 vCPUs (AMD EPYC), summing to 66 s.", "r²SCAN+rVV10 single point with band energies, 3 runs (7 atoms, 75 k-points): from 12 s to 13 s (both of those: bands at 27 k-points) on 4 vCPUs (AMD EPYC), summing to 38 s.", "Together these used 20 vCPU-minutes."]}}